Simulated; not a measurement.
{"material": "amorphous Zr₉₄Al₆ oxide", "nominal_atomic_percent": {"Al": 2.02, "O": 66.33, "Zr": 31.65}, "how_its_cells_were_made": "The learned potential PET-MAD-S 1.6 cooled 6 melts of about 101 atoms (starting temperature 3600 to 3900 K) at 79 to 250 K/ps, with its pressure corrected to DFT's, to 45% of their starting temperature, and then to 300 K in a few ps. VASP, in r²SCAN+rVV10 without spin, then relaxed each glass's atoms and volume at 0 K. Springs kept the hot anions from pairing. So fast a quench leaves more disorder than a real glass has, and the composition may really crystallise or unmix.", "cell": "Number 3 of 6. One cell's values scatter about the glass's.", "atoms_in_the_cell": {"Al": 2, "O": 67, "Zr": 32}, "structure": {"method": "A learned potential's quench, last relaxed in r²SCAN+rVV10 by our DFT code.", "cubic_cell_side_angstrom": 10.788, "positions_angstrom": {"Al": [[4.07, 0.36, 1.59], [1.53, 1.43, 8.38]], "O": [[9.01, 0.47, 4.27], [3.33, 3.25, 5.08], [2.09, 7.95, 9.44], [7.5, 5.69, 2.5], [4.76, 3.85, 7.46], [6.11, 0.7, 4.4], [1.07, 8.98, 1.51], [0.05, 9.67, 10.06], [9.08, 3.52, 3.87], [1.29, 1.25, 6.65], [2.91, 8.79, 4.45], [2.24, 10.54, 8.35], [7.28, 5.7, 5.42], [5.73, 0.55, 0.73], [4.78, 9.6, 2.27], [10.59, 7.66, 6.61], [0.72, 5.6, 0.96], [1.93, 4.09, 3.09], [10.37, 7.26, 9.25], [4.8, 9.29, 9.05], [10.56, 4.3, 9.31], [10.35, 0.18, 1.96], [5.65, 7.61, 0.32], [9.92, 3.7, 1.33], [5.53, 2.03, 9.23], [6.08, 3.34, 3.74], [5.86, 3.75, 0.39], [7.43, 8.72, 5.66], [9.48, 5.31, 6.8], [8.29, 5.7, 10.73], [9.8, 8.31, 4.2], [9.24, 2.31, 6.25], [4.91, 9.38, 6.05], [10.18, 5.82, 4.28], [4.14, 2.0, 2.25], [7.25, 0.09, 7.75], [3.02, 7.26, 0.78], [0.44, 1.99, 4.24], [7.51, 4.25, 8.33], [2.91, 2.4, 8.9], [5.41, 5.63, 9.54], [9.75, 7.43, 1.56], [10.04, 10.24, 7.62], [7.35, 9.0, 2.67], [2.46, 0.0, 2.38], [3.11, 5.5, 8.57], [7.89, 1.83, 2.35], [3.17, 0.19, 0.04], [3.42, 0.77, 4.62], [0.62, 1.6, 9.88], [7.37, 9.05, 9.51], [6.67, 2.57, 6.25], [7.72, 7.04, 7.67], [8.46, 9.98, 0.67], [5.26, 7.51, 4.09], [2.81, 4.17, 0.23], [4.77, 5.46, 2.19], [1.11, 3.85, 6.67], [1.13, 2.09, 1.57], [4.75, 5.5, 5.62], [2.33, 8.45, 6.81], [0.86, 9.91, 5.22], [4.23, 0.88, 7.08], [2.29, 6.26, 5.64], [8.56, 1.54, 9.59], [1.88, 6.98, 3.09], [5.1, 7.23, 7.54]], "Zr": [[1.14, 0.18, 0.63], [10.3, 4.03, 5.56], [9.39, 9.25, 2.45], [2.89, 8.67, 2.42], [6.09, 9.44, 4.26], [1.0, 7.79, 4.92], [2.75, 10.41, 6.13], [2.71, 5.43, 1.95], [4.27, 3.82, 9.53], [6.09, 2.39, 1.8], [6.22, 5.42, 7.24], [0.73, 7.49, 0.19], [9.56, 5.51, 2.27], [9.17, 5.61, 8.87], [8.91, 10.42, 9.43], [4.01, 7.47, 5.74], [6.54, 8.92, 7.63], [8.82, 7.08, 5.72], [2.88, 4.62, 6.67], [4.02, 7.3, 9.53], [9.97, 2.06, 2.57], [2.34, 2.14, 3.46], [6.54, 9.41, 0.72], [4.81, 2.03, 5.56], [6.44, 5.74, 0.59], [0.72, 8.75, 8.14], [4.21, 0.45, 9.08], [7.76, 2.07, 4.6], [7.28, 2.17, 8.22], [5.92, 5.44, 3.88], [10.35, 0.53, 5.84], [0.79, 3.57, 0.02]]}}, "density": {"method": "The volume that VASP's r²SCAN+rVV10 gave after the learned potential's quench.", "known_error": "It was 4% from the measured density (root mean square) in 45 oxide glasses and dense films.", "g_per_cm3": 5.35}, "thermal_conductivity": {"method": "Calculated by the harmonic theory of Allen and Feldman, in r²SCAN+rVV10 without spin, by our plane-wave PAW DFT code. That relaxed the cell's atoms again at its volume, to 0.003 eV/Å, and found its force constants by perturbation theory, at 500 eV and Γ. They were interpolated to 4×4×4 wavevectors, with the long-ranged forces of the Born charges. A mode's diffusivity sums its couplings to the others by the heat flux, and we gave that sum's delta function a Gaussian's standard deviation of 1.1 meV, which is four spacings of the lower half of the modes. The modes have Bose–Einstein statistics, and the structure is frozen at every temperature. Anharmonicity, the long free paths of sound waves, any electrons' heat and a film's interfaces are left out.", "known_error": "It usually reads low, and it failed its check on films. For about 55 bulk oxide glasses at room temperature, it gave a median 0.8 of the measured value, and 0.65 to 1.1 for eight in ten. About a quarter of those were measured as diffusivities, which we multiplied by our own heat capacities. For 19 oxide and nitride films the median was 0.8 too, but that range was 0.5 to 1.6, and it predicted the changes between one laboratory's films no better than assuming none. In–Zn and In–Ga–Zn oxides read 0.45 to 0.75, and no oxide of Hf or Zr could be checked. Other temperatures are nearly unchecked, and the cold values can be much lower still, as Si₃N₄'s was at 100 K.", "at_300_k_w_per_m_k": 1.06, "along_x_y_and_z_at_300_k_w_per_m_k": [1.07, 1.08, 1.03], "by_temperature_w_per_m_k": {"100 K": 0.495, "150 K": 0.715, "200 K": 0.872, "250 K": 0.982, "300 K": 1.06, "400 K": 1.15, "500 K": 1.2, "600 K": 1.23}}, "dielectric_response": {"method": "Perturbation theory in r²SCAN+rVV10 by our DFT code, on a shifted 2×2×2 mesh, with the ions' part from the harmonic modes at Γ. One soft mode can dominate that part in a cell.", "known_error": "These weren't themselves checked against measurements. In 356 oxide cells both constants were a median 2% above those of a method in VASP, whose static constant erred by about 25% against measured oxides. That one was 1.6 to 1.8 times too high for five of nine films with much La or Zr, and only 0.4 to 0.6 of the four highest measured constants, those of Nb₂O₅, SrTa₂O₆, LaLuO₃ and a bismuth borate.", "electronic_dielectric_constant": 4.63, "static_dielectric_constant": 22.8, "mean_born_charges_e": {"Al": 2.8, "O": -2.56, "Zr": 5.19}}, "notes_on_the_results": {"remarks": ["1 of the 6 melts showed Bragg peaks at first, and ended amorphous only when cooled again, faster."]}, "run_times": ["r²SCAN+rVV10 relaxation, perturbation theory with a field and Allen–Feldman sums in our DFT code (101 atoms): 537 s on 16 vCPUs (AMD EPYC)."]}